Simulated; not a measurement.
{"formula": "NaNd(SO4)2·H2O", "space_group": "P3_121", "property": "band gap under pressure", "method": {"name": "r²SCAN, from cells of slightly less and more volume with the shape and atoms relaxed, at 0 K", "program": "our DFT code", "known_error": "In our tests of r²SCAN on nine mostly stiff crystals without moments, the gap's dE/d ln V was on average 1.0 eV from the measured one and its dE/dP 7 meV per GPa, though a soft crystal's error per GPa can be many times that; none of those tests used our PAW files with 4f in the core."}, "notes": ["With 4f held in the core, the band edges are those of the other electrons, and the real crystal may have a 4f level between them.", "The remaining notes are on the crystal's structure and ground state.", "Nd is calculated as trivalent, with its 4f electrons held in the core, so their moment and levels are left out. Its PAW file is pslibrary's, regenerated with an added f projector that was set by agreement with VASP.", "The gap in r²SCAN is usually too narrow, but the 4f levels that are left out, above all Pr's and Tb's, can really lie inside a wide gap, and make the real one narrower still."], "caution": "Some of these results are doubtful; see the notes after them.", "values": {"gap_slope_with_pressure_meV_per_GPa": 77.3, "gap_slope_with_log_volume_eV": -4.48, "least_direct_gap_slope_with_log_volume_eV": -4.48, "hydrostatic_bulk_modulus_GPa": 57.9}, "structure": {"cell": {"a": 6.985, "c": 12.846}, "sites": [["Na", "3a", 0.4738, 0, "1/3"], ["Nd", "3b", 0.4356, 0, "5/6"], ["H", "6c", 0.0532, 0.9516, 0.5361], ["S", "6c", 0.0125, 0.4553, 0.4107], ["O", "3b", 0.081, 0, "5/6"], ["O", "6c", 0.1209, 0.6195, 0.8476], ["O", "6c", 0.1304, 0.391, 0.989], ["O", "6c", 0.1336, 0.6429, 0.338], ["O", "6c", 0.1653, 0.4093, 0.4708]], "relaxed_in": "r²SCAN", "starting_structure": "a measured one from the Crystallography Open Database"}, "ground_state": {"method": "r²SCAN", "program": "our DFT code", "energy_above_hull_meV_per_atom": 0, "band_gap_eV": 6.62, "magnetic_order_without_4f_moments": "none"}, "notes_on_the_results": {"notes": ["With 2% less and more volume (steps of 0.02 in ln V), and the shape and atoms relaxed, the pressure changes by +1.23 and −1.09 GPa, which is a bulk modulus of 57.9 GPa. Each 1% of volume changes a by 0.33% and c by 0.35%.", "The r²SCAN gap changes by +87 meV when squeezed and by −93 meV when stretched, so dE/d ln V is −4.48 eV and dE/dP is 77.3 meV per GPa.", "The gap stays direct, so the least direct gap has nearly the same slope.", "Its elastic constants didn't settle whether the structure is mechanically stable, and these results are for it with its symmetry kept."]}, "run_times": {"this_property": ["Our DFT code, r²SCAN relaxation in a fixed cell, 5 runs (45 atoms, 81 k-points): from 31 s (2 steps) to 82 s (7 steps) on 16 vCPUs (AMD EPYC), summing to 4.5 min.", "Our DFT code, r²SCAN single point with band energies, 3 runs (45 atoms, 36 k-points): from 19 s (bands at 28 k-points) to 29 s (bands at 43 k-points) on 16 vCPUs (AMD EPYC), summing to 77 s.", "Together these used 92 vCPU-minutes."]}}